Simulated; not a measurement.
{"formula": "CrCl3", "space_group": "C2/m", "property": "relaxed structure and ground state", "method": {"name": "vdW-DF3-opt2", "program": "VASP 6.6.1", "in_general": "The crystal is relaxed with density functional theory in VASP, a plane-wave PAW code, using vdW-DF3-opt2, a nonlocal van der Waals functional, with spin. DFT starts from a learned potential's guess (PET-MAD or PET-OMat) where that lies near the starting structure, and from the starting structure too where the guess goes far. A few collinear magnetic orders are tried wherever a moment survives, and the relaxation keeps the starting symmetry unless such an order lowers it. All this is at 0 K, for perfectly ordered crystals, without zero-point energy, spin–orbit coupling or a Hubbard U. VASP gives the energies, forces and stresses, and our own optimiser moves the atoms and the cell, with the stress corrected for the finite cutoff.", "caveats": ["This functional's exchange is a GGA's, which makes a magnetic insulator's gap far too narrow, or closes it. In our test rev-vdW-DF2 gave NiCl₂ 1.0 eV, where HSE06 gave 4.2.", "An early structure has it in P3₂12. This is the accepted one at room temperature, in C2/m."]}, "notes": ["This functional's exchange is a GGA's, which makes a magnetic insulator's gap far too narrow, or closes it. In our test rev-vdW-DF2 gave NiCl₂ 1.0 eV, where HSE06 gave 4.2."], "caution": "Some of these results are doubtful; see the notes after them.", "structure": {"cell": {"a": 5.946, "b": 10.294, "c": 6.031, "beta": 108.61}, "sites": [["Cr", "4g", 0, 0.1666, 0], ["Cl", "4i", 0.222, 0, 0.2345], ["Cl", "8j", 0.2509, 0.3239, 0.2318]], "relaxed_in": "vdW-DF3-opt2", "starting_structure": "a calculated one from the Materials Project", "before_relaxation": {"space_group": "C2/m", "cell": {"a": 6, "b": 10.383, "c": 6.29, "beta": 107.49}, "sites": [["Cr", "4g", 0, 0.1667, 0], ["Cl", "4i", 0.2135, 0, 0.2234], ["Cl", "8j", 0.2481, 0.3222, 0.2224]]}}, "values": {"volume_Å3_per_atom": 21.87, "density_g_per_cm3": 3.01, "formation_energy_eV_per_atom": -1.324, "band_gap_eV": 1.54, "least_direct_gap_eV": 1.63, "magnetic_order": "ferromagnetic", "net_spin_moment_μB_per_formula_unit": 3.0, "largest_atomic_spin_moment_μB": 2.65}, "notes_on_the_results": {"notes": ["Relaxed CrCl₃: space group C2/m, 8 atoms in the primitive cell, 21.87 Å³ per atom, 3.01 g/cm³", "Neighbours: Cr has 6 Cl at 2.34 Å [CrCl₆ octahedron, angles 86 to 93°]. Cl1 has 2 Cr at 2.34 Å (94° apart). Cl2 has 2 Cr at 2.34 Å (94° apart). The shortest Cr–Cr distance is 3.43 Å.", "The strongest bonds, judged by their lengths, form layers, and the shortest contact between those is Cl–Cl at 3.58 Å.", "Formation energy: −1.324 eV per atom, from antiferromagnetic bcc Cr (space group Im-3m) and Cl₂ molecules.", "Magnetism: undecided, since the lowest states are too close to rank with confidence. One has opposed spins and no net moment, and the results here are for another, which is ferromagnetic, with a net moment of 3.00 μB per formula unit (μ₀M = 0.400 T). The moments within atomic spheres, whose radii are about 0.4 of each atom's shortest bond and so grow with it, are Cr 2.65 μB.", "No state is clearly lower than this one, of those found from 15 collinear starts. On the structure relaxed from parallel spins, rougher runs with fewer k-points give the states these energies in meV per Cr, by the share of Cr–Cr pairs that are opposed: none at 3.43 Å, all at 6.03 Å and all at 6.06 Å, −0.2; none at 3.43 Å, half at 6.03 Å and half at 6.06 Å, −0.2; parallel, 0; 1/3 at 3.43 Å, none at 6.03 Å and none at 6.06 Å, +1.5; all at 3.43 Å, all at 6.03 Å and none at 6.06 Å, +5.1. With each relaxed and with the full k-points, the best other state lies 0.1 meV per Cr lower. That is within these runs' error, and here parallel spins are shown. The gap depends on the order: in vdW-DF3-opt2 and on the same k-points, the other state, with opposed spins and no net moment, has a gap that is 0.21 eV wider. In the rougher runs, an opposed order at +5.1 meV per Cr has a gap in vdW-DF3-opt2 that is 0.28 eV wider than parallel spins'. The list leaves out further states, from +1.6 up.", "Band gap (vdW-DF3-opt2): 1.54 eV, indirect, from the zone-boundary point k = (0, 1, 0) to a point near k = (0.14, 1, 0.36). Both edges belong to the majority spin. The least direct gap within one spin is 1.63 eV, at the zone-boundary point k = (0, 1, 0). Here k is in the reciprocal axes of the conventional cell."]}, "run_times": {"this_calculation": ["VASP, vdW-DF3-opt2 single point, 9 runs (8 atoms, light settings): from 20 s (3×3×3 k-mesh) to 55 s (3×3×3 k-mesh, spin-polarised) on 16 vCPUs, summing to 6.7 min.", "VASP, vdW-DF3-opt2 single point, 12 runs (spin-polarised, light settings): from 40 s (16 atoms, 12 k-points) to 2.5 min (32 atoms, 6 k-points) on 32 vCPUs, summing to 16 min.", "The learned potential PET-OMat, finite-difference Hessian to precondition DFT's relaxation, 7 runs: from 9 s (8 atoms) to 12 s (16 atoms) on 4 vCPUs (AMD EPYC), summing to 74 s.", "VASP, vdW-DF3-opt2 relaxation, 4 runs (8 atoms, spin-polarised): from 2.5 min (3×3×3 k-mesh, 3 steps) to 8.8 min (192 k-points, 3 steps) on 16 vCPUs (AMD EPYC), summing to 24 min.", "VASP, vdW-DF3-opt2 relaxation, 3 runs (16 atoms, spin-polarised): from 5.3 min (18 k-points, 4 steps) to 15 min (96 k-points, 4 steps) on 32 vCPUs, summing to 30 min.", "VASP, vdW-DF3-opt2 single point with band energies (8 atoms, 192 k-points, bands at 141 k-points, spin-polarised): 3.9 min on 16 vCPUs (AMD EPYC).", "Together these used 34 vCPU-hours."]}}